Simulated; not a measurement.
{"material": "ZrO2, as a (101) film at -2% biaxial strain", "series": ["ZrO2, in a cell of 32 formula units, as a film at -2% strain: the film's plane changes", "Fluorite oxides, in a cell of 32 formula units, as a (101) film at -2% strain: the host changes", "ZrO2, in a cell of 32 formula units, as a (101) film: the strain changes"], "method": "Plane-wave PAW DFT in our DFT code, with static nuclei, in a neutral periodic cell of 32 formula units, Zr32O64. Structures were searched with the learned potential PET-MAD, which also proposed the steps, and relaxed on r²SCAN+rVV10's forces at the k-point (¼, ¼, ¼). Values in r²SCAN, PBEsol and LDA are each relaxed again in that functional, on its own lattice, and HSE06's are single points on the r²SCAN+rVV10 structures. Energies, gaps and charges are taken on four k-points that include Γ, after a search for lower electronic states, which also tries spin in the main method, and in the others if the gap is narrow. A gap is between the last filled and the first empty level there, a defect's included. The smooth cutoff is centred at 570 eV, or 510 eV in HSE06. The film is a bulk cell with no surfaces, whose plane is held at this strain from the same composition's stress-free polar phase (positive is tensile). It can stretch and shear out of that plane. The polar phase's long axis is a, its polar and spacer layers alternate along b, and its polar axis is c. Space groups are those of the pure oxides. The starting state was tested for a plateau by relaxing its atoms further, towards 0.001 eV/Å, and then its cell if they moved, and any fall of over 0.5 meV per formula unit was kept. The reversed states and any minimum on a route weren't tested so. Coordinations are Hoppe's effective ones, with their weighted bond lengths. Uniform reversal is a climbing elastic band on which the rows of anions along c are held in step, as is the ions' net shift along a and b. The atoms are otherwise free. A barrier is its top over the starting state. That top wasn't tested for a second unstable direction, so a lower way may lie beside it. The polarisation is half the charge that a reversal moves along c, by Berry phases. Those phases, and the images' and the reversed state's energies, are at (¼, ¼, ¼). The steepest slope is the field along c at which the band's own path would run downhill throughout. Nothing is relaxed in a field, so it only estimates the intrinsic coercive field. Real films switch by nuclei and moving walls, at lower fields. The free path holds no atoms, and its barrier depends on the cell's size. It was searched with PET-MAD, on which its way between the saddles rests. The other methods have only the saddle that is highest in the main one.", "known_errors": ["The checks against measurements give mean differences, for r²SCAN+rVV10 unless another method is named. Our marks were set beforehand. A value's is in brackets, and changes between compositions or stresses have to be within 50% of their size, with 80% going the right way.", "The polarisation by the tetragonal route, against spontaneous ones inferred from Y-doped HfO2 films: 12% off on 3 values (mark 20%). This met our marks.", "That polarisation, against √3 times the remanent one of (111) HfO2 films with Ce, Y or Zr: 2.1 times as large on 5 values (mark 20%); the changes are 46% off; 2 of 2 go the right way. This missed our marks. A remanent value counts only the part of a film that is polar and switches.", "The steepest slope of a uniform reversal's energy against its polarisation, on the route where it's least, against the coercive fields along c of (111) HfO2 films with Ce, Y or Zr: 7.7 times as large on 5 values (mark 50%). This missed our marks. Films switch by nuclei and moving walls.", "Barriers have no measured values. Other dopants weren't checked, nor the effects of vacancies or strain.", "VASP's r²SCAN+rVV10 differs by 4% on 22 barriers (of 74 meV per formula unit on average).", "In undoped crystals, on 24 barriers (of 106 meV per formula unit on average), the differences from the RPA are 5% for r²SCAN+rVV10, 7% for r²SCAN, 5% for PBEsol, 9% for LDA and 12% for HSE06.", "The free path is searched twice, the second time harder, and the lower sound one is kept. ", "Our DFT code warns that the Berry phases' mesh is coarse, but 2×2×4 k-points changed 15 polarisations by 0.3% at most.", "Another quasi-random arrangement of the dopants changed 48 uniform barriers by 11% on average, and 37 meV per formula unit at most."], "starting_state": {"r²SCAN+rVV10": {"a_b_c_A": [5.269, 4.96, 5.076], "angles_deg": [90.0, 87.8, 90.0], "volume_per_cation_site_A3": 33.14, "by_element": {"Zr": {"coordination": 6.8, "bond_A": 2.133, "bader_charge_e": 2.69}, "O": {"coordination": 3.4, "bond_A": 2.131, "bader_charge_e": -1.34}}, "mean_anion_shifts_from_fluorite_A": {"tetragonal_along_a": 0.358, "polar_along_c": 0.305, "antipolar_along_c": 0.304}, "mean_stress_in_the_plane_GPa": -8.2}, "gap_eV": {"r²SCAN+rVV10": 4.4, "HSE06": 5.52}}, "uniform_reversal": {"by the tetragonal structure": {"motion": "The threefold oxygens go back through their fluorite sites, and the same layers end polar.", "barrier_meV_per_formula_unit": {"r²SCAN+rVV10": 44.1, "PBEsol": 42.3, "LDA": 41.4, "HSE06": 37.5}, "polarisation_uC_per_cm2": {"r²SCAN+rVV10": 58.5, "r²SCAN": 56.4, "PBEsol": 59.1, "LDA": 61.1}, "steepest_slope_as_a_field_there_and_back_MV_per_cm": {"r²SCAN+rVV10": [9.3, 9.4], "PBEsol": [9.0, 9.1], "LDA": [10.2, 10.2]}, "reversed_state's_energy_meV_per_formula_unit": {"r²SCAN+rVV10": 0.0, "r²SCAN": 0.0, "PBEsol": 0.0, "LDA": 0.0}, "no_field": "In r²SCAN the band takes another way, or is too irregular for one.", "r²SCAN+rVV10": {"tetragonal_minimum": "yes", "polarisation_normal_to_the_film_uC_per_cm2": 43.0, "anions'_mean_travel_against_the_cations_A": 0.61, "effective_charge_of_an_anion_over_that_travel_e": -1.99, "images": {"charge_switched_uC_per_cm2": [0.0, 8.8, 17.9, 27.1, 35.8, 47.4, 58.6, 69.6, 81.3, 89.8, 99.3, 108.2, 117.1], "energy_meV_per_formula_unit": [0.0, 7.9, 24.5, 39.3, 44.1, 35.3, 25.7, 35.3, 44.1, 39.3, 24.5, 8.0, 0.0], "largest_force_left_eV_per_A": 0.04}}, "top": {"r²SCAN+rVV10": {"a_b_c_A": [5.285, 4.96, 5.131], "angles_deg": [90.0, 87.1, 90.0], "volume_per_cation_site_A3": 33.58, "by_element": {"Zr": {"coordination": 6.3, "bond_A": 2.121, "bader_charge_e": 2.69}, "O": {"coordination": 3.2, "bond_A": 2.122, "bader_charge_e": -1.35}}, "mean_anion_shifts_from_fluorite_A": {"tetragonal_along_a": 0.315, "polar_along_c": -0.113, "antipolar_along_c": -0.111}, "mean_stress_in_the_plane_GPa": -6.6}, "gap_eV": {"r²SCAN+rVV10": 4.83, "HSE06": 5.96}}}, "with the layers changing roles": {"motion": "The spacer layers turn polar as the polar ones turn into spacers. Halfway is the Pbcn structure, or the tetragonal one where the antipolar shift vanishes.", "barrier_meV_per_formula_unit": {"r²SCAN+rVV10": 44.0, "PBEsol": 41.3, "HSE06": 23.2}, "HSE06_along_the_band": {"about": "The r²SCAN+rVV10 top is image 3, where the start is 0. HSE06 was run on each inner image whose r²SCAN+rVV10 energy over the start is positive and exceeds 80% of HSE06's at that top, and its highest counts as its top. Its own path wasn't relaxed.", "energy_by_image_meV_per_formula_unit": {"2": 20.2, "3": 23.2, "4": 14.4, "5": 4.8, "6": -0.3, "7": 5.0, "8": 14.5, "9": 23.2, "10": 20.2}}, "polarisation_uC_per_cm2": {"r²SCAN+rVV10": 58.5, "r²SCAN": 56.5, "PBEsol": 59.1, "LDA": 61.1}, "steepest_slope_as_a_field_there_and_back_MV_per_cm": {"r²SCAN+rVV10": [8.8, 8.8], "r²SCAN": [7.2, 7.2], "PBEsol": [8.5, 8.5]}, "reversed_state's_energy_meV_per_formula_unit": {"r²SCAN+rVV10": 0.0, "r²SCAN": 0.0, "PBEsol": 0.0, "LDA": 0.0}, "no_field": "In LDA the band takes another way, or is too irregular for one.", "antipolar_shift_near_halfway_A": {"r²SCAN+rVV10": 0.24, "r²SCAN": 0.25, "PBEsol": 0.24, "LDA": 0.0}, "r²SCAN+rVV10": {"polarisation_normal_to_the_film_uC_per_cm2": 43.0, "anions'_mean_travel_against_the_cations_A": 0.61, "effective_charge_of_an_anion_over_that_travel_e": -1.99, "images": {"charge_switched_uC_per_cm2": [0.0, 11.7, 24.4, 36.6, 45.6, 53.1, 58.8, 64.3, 71.7, 80.6, 92.8, 105.5, 117.1], "energy_meV_per_formula_unit": [0.0, 12.2, 34.5, 44.1, 39.7, 33.0, 30.8, 33.2, 39.8, 44.0, 34.4, 12.2, 0.0], "largest_force_left_eV_per_A": 0.02}}, "top": {"r²SCAN+rVV10": {"a_b_c_A": [5.398, 4.96, 5.165], "angles_deg": [90.0, 85.6, 90.0], "volume_per_cation_site_A3": 34.46, "by_element": {"Zr": {"coordination": 6.1, "bond_A": 2.113, "bader_charge_e": 2.69}, "O": {"coordination": 3.1, "bond_A": 2.115, "bader_charge_e": -1.34}}, "mean_anion_shifts_from_fluorite_A": {"tetragonal_along_a": 0.382, "polar_along_c": 0.118, "antipolar_along_c": 0.207}, "mean_stress_in_the_plane_GPa": -4.2}, "gap_eV": {"r²SCAN+rVV10": 4.71, "HSE06": 5.84}}}, "across the cation planes": {"motion": "The threefold oxygens go on through a plane of cations, by the Pbcm structure. That moves charge the opposite way to the other two routes.", "barrier_meV_per_formula_unit": {"r²SCAN+rVV10": 107.0, "r²SCAN": 121.1, "PBEsol": 113.7, "LDA": 108.2, "HSE06": 142.5}, "polarisation_uC_per_cm2": {"r²SCAN+rVV10": 64.2, "r²SCAN": 65.7, "PBEsol": 64.1, "LDA": 64.0}, "steepest_slope_as_a_field_there_and_back_MV_per_cm": {"r²SCAN+rVV10": [12.0, 12.0], "r²SCAN": [13.0, 13.0], "PBEsol": [12.8, 12.7], "LDA": [12.5, 12.6]}, "reversed_state's_energy_meV_per_formula_unit": {"r²SCAN+rVV10": 0.0, "r²SCAN": 0.0, "PBEsol": 0.0, "LDA": 0.0}, "r²SCAN+rVV10": {"polarisation_normal_to_the_film_uC_per_cm2": 47.1, "anions'_mean_travel_against_the_cations_A": 0.659, "effective_charge_of_an_anion_over_that_travel_e": -2.01, "images": {"charge_switched_uC_per_cm2": [0.0, 8.3, 18.9, 32.3, 47.7, 64.1, 80.7, 96.1, 109.5, 120.1, 128.3], "energy_meV_per_formula_unit": [0.0, 6.6, 27.8, 60.8, 93.2, 107.0, 93.1, 60.7, 27.8, 6.5, 0.0], "largest_force_left_eV_per_A": 0.04}}, "top": {"r²SCAN+rVV10": {"a_b_c_A": [5.297, 4.96, 4.959], "angles_deg": [90.0, 88.7, 90.0], "volume_per_cation_site_A3": 32.57, "by_element": {"Zr": {"coordination": 6.1, "bond_A": 2.119, "bader_charge_e": 2.67}, "O": {"coordination": 3.0, "bond_A": 2.105, "bader_charge_e": -1.34}}, "mean_anion_shifts_from_fluorite_A": {"tetragonal_along_a": 0.375, "polar_along_c": 0.62, "antipolar_along_c": 0.62}, "mean_stress_in_the_plane_GPa": -4.8}, "gap_eV": {"r²SCAN+rVV10": 4.51, "HSE06": 5.54}}}}, "easiest_uniform_route": {"r²SCAN+rVV10": "with the layers changing roles or by the tetragonal structure (within 2 meV)", "PBEsol": "with the layers changing roles or by the tetragonal structure (within 2 meV)", "HSE06": "with the layers changing roles"}, "lowest_free_path_found": {"search": "PET-MAD relaxed 14 paths, towards 3 reversed states. The one that was kept, by its r²SCAN+rVV10 top, began as the route across the cation planes, taken by single rows of oxygen. It has 6 high summits in PET-MAD, of which r²SCAN+rVV10 refined 2.", "barrier_meV_per_formula_unit": {"r²SCAN+rVV10": 40.0, "PBEsol": 41.6, "LDA": 40.4}, "PET-MAD": {"deepest_well_on_the_way_under_both_polar_states_meV_per_formula_unit": 26}, "r²SCAN+rVV10": {"barrier_eV_per_cell": 1.28, "barrier_over_the_lowest_uniform_one": 0.91, "rows_of_oxygen_at_the_top": {"under a fifth of the way": 4, "on their way": 4, "over four fifths of the way": 0}}, "top": {"r²SCAN+rVV10": {"a_b_c_A": [5.263, 4.96, 5.048], "angles_deg": [89.9, 88.2, 89.9], "volume_per_cation_site_A3": 32.93, "by_element": {"Zr": {"coordination": 6.6, "bond_A": 2.132, "bader_charge_e": 2.68}, "O": {"coordination": 3.3, "bond_A": 2.127, "bader_charge_e": -1.34}}, "mean_anion_shifts_from_fluorite_A": {"tetragonal_along_a": 0.363, "polar_along_c": 0.48, "antipolar_along_c": 0.482}, "mean_stress_in_the_plane_GPa": -6.4}, "gap_eV": {"r²SCAN+rVV10": 4.42, "HSE06": 5.54}}}, "changes": {"from": "ZrO2, as a (101) film at 0% biaxial strain", "the barrier to uniform reversal by the tetragonal structure, in meV per formula unit": {"r²SCAN+rVV10": 0.6, "PBEsol": -0.4, "LDA": 1.2, "HSE06": -4.0, "methods_agree_on_the_sign": "too close to tell among these, but there is no value in r²SCAN"}, "the barrier to uniform reversal with the layers changing roles, in meV per formula unit": {"methods_agree_on_the_sign": "yes among these, but there is no value in LDA", "note": "The other case's record lists a doubt on this."}, "the barrier to uniform reversal across the cation planes, in meV per formula unit": {"r²SCAN+rVV10": -28.2, "r²SCAN": -27.3, "PBEsol": -26.9, "LDA": -29.3, "HSE06": -27.8, "methods_agree_on_the_sign": "yes"}, "the barrier on the lowest free path found, in meV per formula unit": {"r²SCAN+rVV10": -3.5, "PBEsol": -1.1, "LDA": 0.7, "methods_agree_on_the_sign": "no", "note": "The two paths lead to different reversed states, by different routes, which the methods can rank differently. The two paths differ in kind, as only one has its rows in step at its top."}, "the polarisation that reverses by the tetragonal structure, in μC/cm²": {"r²SCAN+rVV10": 4.7, "r²SCAN": 4.7, "PBEsol": 4.6, "LDA": 4.7, "methods_agree_on_the_sign": "yes"}, "the polarisation that reverses across the cation planes, in μC/cm²": {"r²SCAN+rVV10": -2.2, "r²SCAN": -2.1, "PBEsol": -2.1, "LDA": -2.1, "methods_agree_on_the_sign": "yes"}}, "r²SCAN+rVV10_structure_at_the_top_with_the_layers_changing_roles": {"cell_A": [[10.79, -0.003, 0.357], [0.0, 9.919, 0.0], [0.459, -0.003, 10.319]], "fractional_positions": {"Zr": "0.0157 0.9943 0.0173; 0.0157 0.9943 0.5173; 0.9843 0.2366 0.2576; 0.9843 0.2366 0.7576; 0.0157 0.4943 0.0173; 0.0157 0.4943 0.5173; 0.9843 0.7366 0.2576; 0.9843 0.7366 0.7576; 0.2343 0.0134 0.2576; 0.2343 0.0134 0.7576; 0.2657 0.2557 0.0172; 0.2657 0.2557 0.5172; 0.2343 0.5134 0.2576; 0.2343 0.5134 0.7576; 0.2657 0.7557 0.0172; 0.2657 0.7557 0.5172; 0.5157 0.9943 0.0173; 0.5157 0.9943 0.5173; 0.4843 0.2366 0.2576; 0.4843 0.2366 0.7576; 0.5157 0.4943 0.0173; 0.5157 0.4943 0.5173; 0.4843 0.7366 0.2576; 0.4843 0.7366 0.7576; 0.7343 0.0134 0.2576; 0.7343 0.0134 0.7576; 0.7657 0.2557 0.0172; 0.7657 0.2557 0.5172; 0.7343 0.5134 0.2576; 0.7343 0.5134 0.7576; 0.7657 0.7557 0.0172; 0.7657 0.7557 0.5172", "O": "0.1415 0.1351 0.1296; 0.0902 0.1261 0.3780; 0.1415 0.1351 0.6296; 0.0902 0.1261 0.8780; 0.0890 0.3901 0.1688; 0.1793 0.3955 0.4189; 0.0890 0.3901 0.6688; 0.1793 0.3955 0.9189; 0.1415 0.6351 0.1296; 0.0902 0.6261 0.3780; 0.1415 0.6351 0.6296; 0.0902 0.6261 0.8780; 0.0890 0.8901 0.1688; 0.1793 0.8955 0.4189; 0.0890 0.8901 0.6688; 0.1793 0.8955 0.9189; 0.3915 0.1149 0.1295; 0.3402 0.1239 0.3780; 0.3915 0.1149 0.6295; 0.3402 0.1239 0.8780; 0.3390 0.3599 0.1689; 0.4293 0.3545 0.4189; 0.3390 0.3598 0.6689; 0.4293 0.3545 0.9189; 0.3915 0.6149 0.1295; 0.3402 0.6239 0.3780; 0.3915 0.6149 0.6295; 0.3402 0.6239 0.8780; 0.3390 0.8598 0.1689; 0.4293 0.8545 0.4189; 0.3390 0.8599 0.6689; 0.4293 0.8545 0.9189; 0.6415 0.1351 0.1296; 0.5902 0.1261 0.3780; 0.6415 0.1351 0.6296; 0.5902 0.1261 0.8780; 0.5890 0.3901 0.1688; 0.6793 0.3955 0.4189; 0.5890 0.3901 0.6688; 0.6793 0.3955 0.9189; 0.6415 0.6351 0.1296; 0.5902 0.6261 0.3780; 0.6415 0.6351 0.6296; 0.5902 0.6261 0.8780; 0.5890 0.8901 0.1688; 0.6793 0.8955 0.4189; 0.5890 0.8901 0.6688; 0.6793 0.8955 0.9189; 0.8915 0.1149 0.1295; 0.8402 0.1239 0.3780; 0.8915 0.1149 0.6295; 0.8402 0.1239 0.8780; 0.8390 0.3599 0.1689; 0.9293 0.3545 0.4189; 0.8390 0.3598 0.6689; 0.9293 0.3545 0.9189; 0.8915 0.6149 0.1295; 0.8402 0.6239 0.3780; 0.8915 0.6149 0.6295; 0.8402 0.6239 0.8780; 0.8390 0.8598 0.1689; 0.9293 0.8545 0.4189; 0.8390 0.8599 0.6689; 0.9293 0.8545 0.9189"}}, "notes_on_the_results": {"doubts": ["In r²SCAN the band by the tetragonal structure settled on another way than in r²SCAN+rVV10, so its top (37.7 meV per formula unit) isn't counted as this route's barrier.", "In LDA the band with the layers changing roles settled on another way than in r²SCAN+rVV10, so its top (41.4 meV per formula unit) isn't counted as this route's barrier."]}, "run_times": ["tighter r²SCAN+rVV10 relaxations of the phases in our DFT code, 6 runs (96 atoms): 40 to 49 s each on 8 vCPUs (AMD EPYC, AMD EPYC 9755).", "one route's r²SCAN+rVV10 relaxations and elastic bands in our DFT code, with starts and steps from PET-MAD, 3 runs (96 atoms): 476 to 565 s each on 8 vCPUs (AMD EPYC 9755).", "a search for paths with PET-MAD, and its r²SCAN+rVV10 saddles in our DFT code, 2 runs (96 atoms): 1,058 to 1,747 s each on 16 vCPUs (AMD EPYC 9755).", "r²SCAN+rVV10 single points in our DFT code, with a search for lower electronic states and Bader charges (96 atoms): 1,573 s on 8 vCPUs (AMD EPYC 9755).", "the phases, bands and saddle relaxed again in r²SCAN, in our DFT code, with steps from PET-MAD (96 atoms): 2,413 s on 8 vCPUs (AMD EPYC 9755).", "tighter r²SCAN relaxations of the phases in our DFT code (96 atoms): 234 s on 8 vCPUs (AMD EPYC 9755).", "r²SCAN single points in our DFT code, with a search for lower electronic states (96 atoms): 835 s on 8 vCPUs (Intel Xeon 6975P-C).", "the phases, bands and saddle relaxed again in PBEsol, in our DFT code, with steps from PET-MAD (96 atoms): 1,167 s on 8 vCPUs (AMD EPYC 9755).", "tighter PBEsol relaxations of the phases in our DFT code (96 atoms): 166 s on 8 vCPUs (AMD EPYC 9755).", "PBEsol single points in our DFT code, with a search for lower electronic states (96 atoms): 147 s on 8 vCPUs (AMD EPYC 9755).", "the phases, bands and saddle relaxed again in LDA, in our DFT code, with steps from PET-MAD (96 atoms): 2,194 s on 8 vCPUs (AMD EPYC 9755).", "tighter LDA relaxations of the phases in our DFT code (96 atoms): 119 s on 8 vCPUs (AMD EPYC 9755).", "LDA single points in our DFT code, with a search for lower electronic states (96 atoms): 151 s on 8 vCPUs (AMD EPYC 9755).", "HSE06 single points in our DFT code, with a search for lower electronic states, 2 runs (96 atoms): 54 to 57 s each on one H100.", "r²SCAN+rVV10 single points in our DFT code, with a search for lower electronic states and Berry phases (96 atoms): 1,726 s on 8 vCPUs (AMD EPYC 9755).", "r²SCAN single points in our DFT code, with a search for lower electronic states and Berry phases (96 atoms): 2,873 s on 8 vCPUs (AMD EPYC 9755).", "PBEsol single points in our DFT code, with a search for lower electronic states and Berry phases (96 atoms): 509 s on 8 vCPUs (AMD EPYC 9755).", "LDA single points in our DFT code, with a search for lower electronic states and Berry phases (96 atoms): 405 s on 8 vCPUs (AMD EPYC 9755)."]}